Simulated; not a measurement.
{"formula": "ZnPtSbO6", "space_group": "P-31c", "property": "magnetic ordering temperature, exchange couplings and magnons", "method": {"name": "r²SCAN linear response, with a classical Monte Carlo", "program": "The DFT code and UppASD 6.0.2"}, "notes": ["These values belong to the calculated collinear order, which may well not be the real one, and another order would have others.", "The spins are turned slightly, with all the electrons free to relax, and the energy is mapped on E = −Σ J e·e over pairs of unit vectors, so a positive J favours parallel spins.", "The Curie–Weiss temperature is much rougher than an ordering temperature, and can have the wrong sign where couplings compete.", "A coupling's neighbours are the number of such pairs that an atom of its first site has, on average.", "The values leave out spin–orbit coupling.", "The remaining notes are on the crystal's structure and ground state.", "Without a U, r²SCAN can turn an insulating oxide or halide with moments into a metal.", "r²SCAN can give a metal moments that are too large, or that the real one lacks, and can choose the wrong order."], "caution": "Some of these results are doubtful; see the notes after them.", "structure": {"cell": {"a": 5.179, "c": 8.751}, "sites": [["Zn", "2b", 0, 0, 0], ["Pt", "2c", "1/3", "2/3", 0.25], ["Sb", "2d", "2/3", "1/3", 0.25], ["O", "12i", 0.0022, 0.3493, 0.1299]], "relaxed_in": "r²SCAN", "starting_structure": "a calculated one from the Alexandria database"}, "values": {"curie_temperature_K": 114, "mean_field_temperature_K": 168, "curie_weiss_temperature_K": 168, "model_keeps_the_order": true, "magnon_bandwidth_meV": 136, "mean_spins_with_what_they_induce_μB": {"Pt": 0.96}, "chief_couplings": [{"pair": "Pt–Pt", "distance_Å": 5.18, "neighbours": 6, "J_meV": 5.33}, {"pair": "Pt–Pt", "distance_Å": 5.3, "neighbours": 6, "J_meV": 3.88}, {"pair": "Pt–Pt", "distance_Å": 7.41, "neighbours": 6, "J_meV": -0.32}, {"pair": "Pt–Pt", "distance_Å": 8.75, "neighbours": 2, "J_meV": -0.69}, {"pair": "Pt–Pt", "distance_Å": 8.97, "neighbours": 6, "J_meV": -0.47}, {"pair": "Pt–Pt", "distance_Å": 9.04, "neighbours": 12, "J_meV": -0.19}, {"pair": "Pt–Pt", "distance_Å": 10.17, "neighbours": 6, "J_meV": -0.26}, {"pair": "Pt–Pt", "distance_Å": 10.17, "neighbours": 6, "J_meV": -0.13}]}, "ground_state": {"method": "r²SCAN", "program": "dft", "energy_above_hull_meV_per_atom": 104, "magnetic_order": "ferromagnetic"}, "notes_on_the_results": {"notes": ["No d or f shell in it has a moment of over 0.25 μB, so the model takes the atoms with the largest moments for its spins. Such moments needn't act as rigid spins, so its temperatures may be far off.", "An oxide or a halide without a gap is often a false metal, whose couplings can be far from the real crystal's.", "In this calculation it is a metal. The moment on O (0.11 μB) counts as induced, and not as a spin. Induced moments are by Hirshfeld's partitioning.", "All of one atom's couplings add up to: Pt +43.5 meV. The model fades them out between 12 and 24 Å, and each sum is of the faded ones, though the chief couplings are given whole.", "In the model this order is stable against every small turn, so no spiral, canting or other order lies lower.", "Moments this small change their size as they turn, which the model leaves out, so the temperatures may be wrong by a factor of two or more.", "The magnons are from linear spin-wave theory without anisotropy, and the stiffness D of ħω = Dq² is 212 meV Å². That is an exchange stiffness A of 0.81 pJ/m. But the long waves depend too much on distant couplings for that to be given as a value. The higher magnons would be broadened by the electrons' spin flips. The model holds these small moments at a fixed size, so its magnons may be far off.", "The response is on a k-mesh of 600 points, with a smearing of 0.1 eV.", "A metal's distant couplings converge slowly. In our test on 142 metals of up to 16 atoms, by the force theorem, a k-mesh 1.5 times as fine, with the couplings faded out by 36 Å, changed the mean-field temperature by a median 1%. It changed those stiffnesses and magnon speeds that we would give as values by a median 3%, and one in ten by over 14%, and it reversed the order's stability against small turns in 9 of the metals.", "The remaining notes are on the crystal's structure and ground state.", "The Pt ions lie on a symmetry axis and, by a rough count from the net moment, may have their d level partly filled. Uniform strains that split it led to no clearly lower state, but no run started from a Jahn–Teller distortion that alternates from ion to ion. So r²SCAN could have missed a gap that needs such a distortion, or an order of the orbitals or charges.", "Spin–orbit coupling takes the ground state's density of states at the Fermi level from 0.34 to 0.55 per eV per atom. So large a change may come from a sharp peak, and is then unreliable.", "Spin–orbit coupling takes the ground state's largest spin moment from 0.24 to 0.13 μB."]}, "run_times": {"this_property": ["r²SCAN single point (18 atoms, 75 k-points, spin-polarised, light settings): 11 s on 4 vCPUs (AMD EPYC).", "r²SCAN single point with exchange couplings (18 atoms, 600 k-points, spin-polarised): 8.8 min on 8 vCPUs (Intel Xeon).", "UppASD, classical Heisenberg Monte Carlo temperature scan with the model's ground state and spin waves (2 spins and 562 couplings per cell, supercells of some thousands of spins): 3.5 min on 2 vCPUs (AMD EPYC).", "Together these used 78 vCPU-minutes."]}}